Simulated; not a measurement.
{"formula": "SbTeI", "space_group": "C2/m", "property": "relaxed structure and ground state", "method": {"name": "rVV10", "program": "VASP 6.6.1", "in_general": "The crystal is relaxed with density functional theory in VASP, a plane-wave PAW code, using rVV10, a nonlocal van der Waals functional, with spin. DFT starts from a learned potential's guess (PET-MAD or PET-OMat) where that lies near the starting structure, and from the starting structure too where the guess goes far. A few collinear magnetic orders are tried wherever a moment survives, and the relaxation keeps the starting symmetry unless such an order lowers it. All this is at 0 K, for perfectly ordered crystals, without zero-point energy, spin–orbit coupling or a Hubbard U. VASP gives the energies, forces and stresses, and our own optimiser moves the atoms and the cell, with the stress corrected for the finite cutoff.", "caveats": ["Spin–orbit coupling, which is left out, may narrow this gap. In our tests on 207 iodides, pooled over methods from PBE and r²SCAN to hybrids and G₀W₀, it took 0.2 eV off the gap in the median, and up to 0.5.", "It is sometimes given in P-1, a subgroup of this structure's C2/m."]}, "values": {"volume_Å3_per_atom": 36.92, "density_g_per_cm3": 5.64, "formation_energy_eV_per_atom": -0.222, "band_gap_eV": 0.71, "least_direct_gap_eV": 0.95, "magnetic_order": "none"}, "structure": {"cell": {"a": 13.848, "b": 4.327, "c": 9.375, "beta": 127.94}, "sites": [["Sb", "4i", 0.1338, 0, 0.2558], ["Te", "4i", 0.1737, 0, 0.5987], ["I", "4i", 0.4164, 0, 0.1344]], "relaxed_in": "rVV10", "starting_structure": "a measured one from the Crystallography Open Database", "before_relaxation": {"space_group": "C2/m", "cell": {"a": 13.676, "b": 4.228, "c": 9.194, "beta": 128.59}, "sites": [["Sb", "4i", 0.1342, 0, 0.2534], ["Te", "4i", 0.174, 0, 0.5944], ["I", "4i", 0.4184, 0, 0.1365]]}}, "measured": ["Measured at an unlisted temperature: a = 13.676 Å, b = 4.228 Å, c = 9.194 Å and β = 128.59° (Ibanez et al., Journal of Solid State Chemistry, 1983; COD 1008205). The relaxed volume is 6.6% larger. In the measured cell, the relaxed fractional coordinates put every atom within 0.05 Å of its measured place."], "notes_on_the_results": {"notes": ["Relaxed SbTeI: space group C2/m, 6 atoms in the primitive cell, 36.92 Å³ per atom, 5.64 g/cm³", "Neighbours: Sb has 3 Te (1 at 2.91 and 2 at 3.03 Å), 4 I (2 at 3.29 and 2 at 3.93 Å) and 1 Sb at 3.86 Å [1 more I at 4.70 Å]. Te has 3 Sb (1 at 2.91 and 2 at 3.03 Å). I has 4 Sb (2 at 3.29 and 2 at 3.93 Å, the nearest two 82° apart).", "The strongest bonds, judged by their lengths, form chains, and the shortest contact between those is Sb–Sb at 3.86 Å.", "Formation energy: −0.222 eV per atom, from rhombohedral Sb (space group R-3m), trigonal Te (space group P3_121) and solid I₂ (space group Cmce).", "Magnetism: no moments survive from a start with parallel spins.", "Band gap (rVV10): 0.71 eV, indirect, from a point near k = (0, 0.15, 0) to a point near k = (0.36, 0, 0.34). The least direct gap is 0.95 eV, at a point near k = (0.4, 0, 0.33). Spin–orbit coupling, which is left out, may narrow this gap. In our tests on 207 iodides, pooled over methods from PBE and r²SCAN to hybrids and G₀W₀, it took 0.2 eV off the gap in the median, and up to 0.5. Here k is in the reciprocal axes of the conventional cell."]}, "run_times": {"this_calculation": ["VASP, rVV10 single point (6 atoms, 24 k-points, spin-polarised, light settings): 70 s on 16 vCPUs (AMD EPYC).", "The learned potential PET-OMat, finite-difference Hessian to precondition DFT's relaxation, 2 runs (6 atoms): 9 s each on 4 vCPUs (AMD EPYC).", "VASP, rVV10 relaxation, 2 runs (6 atoms): 4.0 min (108 k-points, 3 steps) and 4.6 min (48 k-points, 7 steps) on 16 vCPUs (AMD EPYC).", "VASP, rVV10 single point with band energies (6 atoms, 108 k-points, bands at 236 k-points): 3.1 min on 16 vCPUs (Intel Xeon).", "Together these used 3.5 vCPU-hours."]}}